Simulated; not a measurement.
{"material": "amorphous SiO₂/largely crystalline HfO₂ with an oxide layer of 75% W and 25% Mo", "family": "dipole layers between amorphous silica and largely crystalline hafnia", "design": {"dopant": "W", "codopant": "Mo", "share": 25}, "added_cations_1e14_per_cm2": {"Mo": 1.81, "W": 5.44}, "method": "Learned potentials made this structure. NEP89 quenched the two films, and PET-MAD relaxed them, and then, with every mass set to 25 u, melted the middle of the stack at 5000 K, held it at 3200 K for 4.5 ps, cooled it to 1400 K in 9 ps and then to 100 K, and relaxed it. r²SCAN at 500 eV (PAW, Γ point, dipole correction) then relaxed it for up to 12 steps, towards 0.12 eV/Å. Atoms tagged 0 stayed where the potentials put them, and those tagged 2 moved as one body. The undoped stacks' and crystalline oxides' values were calculated beforehand in the DFT code, with the same PAW files. A threshold shift is the vacuum step of a blank, which is the same stack with a layer of HfO₂, less this stack's.", "check_against_measurements": "This method missed its check: for six elements, differences between mean shifts were 0.32 V off, where 0.25 was allowed and predicting no change gives 0.44. That supports a large change's direction, and not its size. The other quantities are unchecked. No measured shift was compared for Mo. No measured shift was compared for W.", "limits": "There is no silicon channel, gate metal or fixed charge, and the layer was put at the interface by hand. The potentials have no explicit long-range electrostatics. PET-MAD's energies favour large dipoles more than r²SCAN's do, so it probably exaggerates differences between layers. The slab's free faces can set its gap. The melt's height is fixed by an assumed volume for each oxide, which the added thickness mostly repeats.", "note": "This is one small glass. Its step scatters from glass to glass by 0.6 to 1.2 V, depending on the layer, so only the mean of many is a prediction. A state's shares are as the DFT code divides it among the atoms, and another division would give other shares.", "zero_of_the_shifts": "The blank only adds HfO₂ to HfO₂, which should shift nothing, yet its vacuum step lies 0.26 ± 0.05 V from that of the stack with no layer, for an unknown cause. So the zero of these shifts is unsure by about that much, and those from the blank were mostly more negative than the measured ones. This layer's mean shift is negative from the blank and positive from the stack with no layer, so the calculation doesn't show which way it moves a threshold.", "threshold_shift_of_all_cells_V": {"mean": -0.197, "standard_error": 0.074, "cells": 125, "mean_from_the_stack_with_no_layer": 0.069}, "r2SCAN": {"vacuum_step_hafnia_less_silica_eV": -0.113, "slab_gap_eV": 1.598, "highest_filled_state_shares": {"Si": 0.0, "O": 0.96, "Hf": 0.04, "W": 0.0, "Mo": 0.0}, "lowest_empty_state_shares": {"Si": 0.03, "O": 0.37, "Hf": 0.0, "W": 0.59, "Mo": 0.0}, "threshold_shift_V": -2.289, "largest_force_left_eV_per_angstrom": 1.363, "dopants": {"Mo": {"effective_coordination_number": 3.78, "oxygen_bond_angstrom": 1.779, "share_of_its_oxygens_on_Si": 0.0, "share_of_its_oxygens_on_Hf": 0.75}, "W": {"effective_coordination_number": 4.31, "oxygen_bond_angstrom": 1.815, "share_of_its_oxygens_on_Si": 0.26, "share_of_its_oxygens_on_Hf": 0.63}}, "Si_O_Si_bridges": 44, "oxygens_on_one_Si": 9, "O_O_bonds": 0}, "structure_from_the_learned_potentials": {"cell_angstrom": [10.5, 10.5, 31.0], "elements": "Si O O O O O Si Si Si O O Si O O O O Si O Si O O Si Si O O O Si O O Si O O Si Si O Si O Si O O Si Si Si O O O O O Si O O O O O O O O O Si O O O Si O Si O Si O O O Si O Hf Hf Hf O O O O O O O O O O O O Hf Hf Hf O O Hf Hf Hf O Hf Hf O Hf Hf O O O O O Hf O O O Hf Hf O Hf O O O Hf O Hf O O O O O O O O Hf O O O O O O Hf Hf Hf O Hf O O O O O O W O O O O O O O O W O O W O O O W O Mo O O Mo O O O O W W O O", "tags": "11100010111010010101100000010100011110001100100101010010101101101001010122221122211221111112112221212121112211112111221221111222221221212221112211111111111111111111111111111111", "positions_angstrom": [[9.412, 6.242, 11.332], [9.111, 5.328, 10.041], [4.323, 3.54, 11.318], [1.648, 9.165, 5.852], [3.771, 7.743, 5.474], [7.476, 1.032, 6.115], [3.41, 0.217, 11.048], [8.667, 5.42, 8.528], [8.027, 3.816, 11.912], [1.303, 2.768, 11.734], [6.802, 3.929, 10.848], [5.131, 8.196, 6.261], [10.229, 1.602, 13.245], [7.151, 5.95, 8.408], [3.136, 3.356, 7.417], [6.164, 8.587, 12.439], [9.757, 3.975, 6.506], [8.689, 5.23, 12.414], [4.71, 3.02, 7.389], [5.959, 0.387, 13.912], [2.146, 4.123, 9.678], [0.182, 9.459, 6.468], [2.316, 7.725, 6.17], [6.136, 0.165, 8.137], [9.752, 8.157, 6.131], [8.655, 4.036, 7.694], [6.038, 0.501, 6.578], [4.266, 8.772, 14.251], [9.465, 2.635, 5.701], [2.687, 3.343, 11.051], [4.958, 1.707, 6.451], [1.26, 6.576, 5.751], [10.224, 6.617, 6.316], [5.78, 9.233, 13.884], [2.435, 7.302, 12.781], [5.56, 2.94, 10.463], [8.575, 7.63, 11.381], [5.891, 5.716, 7.419], [1.317, 1.88, 8.719], [0.708, 3.971, 7.223], [6.041, 0.072, 9.765], [2.166, 6.434, 11.34], [0.189, 0.71, 8.878], [9.818, 6.382, 7.887], [8.392, 9.719, 12.961], [0.458, 9.828, 8.044], [9.933, 0.17, 5.752], [6.128, 1.42, 10.713], [9.016, 1.282, 6.468], [3.074, 1.666, 10.541], [6.062, 6.858, 6.245], [10.445, 0.708, 10.513], [9.345, 1.273, 8.089], [4.539, 5.926, 8.311], [3.133, 7.059, 10.16], [2.402, 7.455, 7.781], [7.259, 9.652, 10.364], [9.585, 5.311, 5.578], [10.434, 1.932, 11.634], [0.518, 6.557, 11.277], [4.741, 8.423, 7.832], [6.924, 8.797, 14.941], [7.638, 8.895, 11.754], [5.104, 2.772, 8.934], [8.372, 9.513, 14.612], [5.697, 9.625, 5.755], [1.774, 3.389, 8.288], [2.491, 4.975, 12.038], [5.662, 4.224, 6.82], [9.135, 2.826, 11.281], [3.788, 7.325, 8.587], [4.548, 9.985, 10.14], [4.449, 4.46, 25.086], [7.949, 9.712, 25.104], [6.198, 1.796, 23.989], [7.949, 0.68, 23.712], [3.812, 5.543, 15.2], [6.494, 5.241, 16.041], [6.2, 8.418, 25.473], [4.45, 3.207, 23.501], [7.952, 8.462, 23.519], [9.638, 0.261, 17.879], [2.249, 3.659, 19.56], [6.196, 5.607, 25.519], [6.195, 0.361, 25.525], [6.586, 0.364, 18.1], [5.983, 1.726, 21.954], [3.065, 5.786, 19.739], [4.498, 8.345, 21.398], [5.677, 8.902, 18.459], [6.272, 7.51, 21.84], [4.449, 0.68, 23.704], [0.066, 10.121, 16.231], [0.939, 3.431, 21.323], [4.448, 9.714, 25.101], [0.948, 0.681, 23.705], [0.948, 4.461, 25.092], [9.828, 0.448, 20.113], [4.451, 8.459, 23.518], [6.598, 1.016, 20.208], [7.947, 4.46, 25.09], [0.254, 2.802, 17.882], [2.699, 0.364, 25.522], [1.639, 3.773, 15.689], [5.397, 9.827, 20.31], [2.807, 7.28, 21.832], [2.7, 7.05, 23.998], [9.695, 3.168, 25.465], [10.228, 1.72, 21.603], [3.617, 9.917, 18.32], [4.518, 3.096, 21.408], [0.854, 7.511, 21.232], [9.702, 8.42, 25.475], [8.046, 8.119, 21.023], [1.218, 6.593, 15.58], [2.928, 9.836, 21.076], [7.949, 5.935, 23.706], [9.698, 1.798, 23.993], [4.266, 4.962, 21.026], [9.7, 7.051, 23.999], [2.7, 5.608, 25.519], [4.375, 7.489, 19.57], [0.972, 1.283, 15.562], [9.557, 6.965, 21.872], [2.665, 2.336, 21.821], [2.7, 3.168, 25.457], [0.944, 3.208, 23.507], [9.7, 0.363, 25.526], [2.699, 1.797, 23.988], [7.948, 3.208, 23.504], [1.383, 0.84, 19.484], [9.698, 5.608, 25.519], [0.95, 5.933, 23.705], [1.315, 5.439, 21.005], [0.949, 8.458, 23.517], [8.089, 1.59, 17.341], [0.949, 9.715, 25.1], [6.199, 7.05, 23.998], [6.198, 3.166, 25.458], [1.996, 5.318, 14.343], [8.004, 10.224, 20.935], [10.177, 9.0, 20.49], [4.45, 5.933, 23.701], [2.699, 8.42, 25.471], [9.644, 8.706, 15.138], [8.533, 0.379, 15.509], [0.162, 2.71, 14.729], [2.222, 9.562, 11.351], [0.354, 4.256, 13.735], [6.51, 2.266, 16.033], [9.631, 3.931, 20.413], [2.917, 2.095, 17.445], [9.827, 6.744, 17.691], [4.507, 5.083, 18.1], [1.526, 9.631, 14.22], [0.974, 7.028, 17.443], [2.015, 5.43, 17.778], [7.321, 8.246, 19.163], [2.757, 9.148, 13.149], [7.765, 5.826, 19.907], [8.028, 3.708, 17.882], [4.626, 2.885, 14.141], [4.999, 5.862, 16.568], [6.456, 3.336, 20.204], [3.088, 0.394, 19.661], [3.795, 0.184, 12.662], [9.218, 2.874, 15.658], [1.844, 3.384, 17.74], [7.373, 3.08, 13.26], [1.567, 7.345, 19.273], [8.352, 1.771, 19.421], [5.177, 7.637, 16.893], [6.154, 2.169, 14.32], [8.013, 4.128, 19.63], [4.382, 1.702, 19.822], [1.257, 8.812, 17.104]]}, "structure_after_r2SCAN": {"cell_angstrom": [10.5, 10.5, 31.0], "elements": "Si O O O O O Si Si Si O O Si O O O O Si O Si O O Si Si O O O Si O O Si O O Si Si O Si O Si O O Si Si Si O O O O O Si O O O O O O O O O Si O O O Si O Si O Si O O O Si O Hf Hf Hf O O O O O O O O O O O O Hf Hf Hf O O Hf Hf Hf O Hf Hf O Hf Hf O O O O O Hf O O O Hf Hf O Hf O O O Hf O Hf O O O O O O O O Hf O O O O O O Hf Hf Hf O Hf O O O O O O W O O O O O O O O W O O W O O O W O Mo O O Mo O O O O W W O O", "tags": "11100010111010010101100000010100011110001100100101010010101101101001010122221122211221111112112221212121112211112111221221111222221221212221112211111111111111111111111111111111", "positions_angstrom": [[9.504, 6.157, 11.317], [9.204, 5.268, 10.006], [4.417, 3.422, 11.34], [1.648, 9.165, 5.852], [3.771, 7.743, 5.474], [7.476, 1.032, 6.115], [3.534, 0.167, 11.016], [8.667, 5.42, 8.528], [8.133, 3.721, 11.898], [1.453, 2.629, 11.722], [6.916, 3.865, 10.808], [5.131, 8.196, 6.261], [10.369, 1.39, 13.166], [7.151, 5.95, 8.408], [3.136, 3.356, 7.417], [6.326, 8.676, 12.366], [9.757, 3.975, 6.506], [8.792, 5.146, 12.394], [4.71, 3.02, 7.389], [6.251, 0.496, 13.843], [2.202, 4.081, 9.681], [0.182, 9.459, 6.468], [2.316, 7.725, 6.17], [6.136, 0.165, 8.137], [9.752, 8.157, 6.131], [8.655, 4.036, 7.694], [6.038, 0.501, 6.578], [4.523, 8.835, 14.206], [9.465, 2.635, 5.701], [2.795, 3.226, 10.991], [4.958, 1.707, 6.451], [1.26, 6.576, 5.751], [10.224, 6.617, 6.316], [6.025, 9.377, 13.815], [2.709, 7.235, 12.692], [5.663, 2.885, 10.442], [8.638, 7.525, 11.279], [5.891, 5.716, 7.419], [1.317, 1.88, 8.719], [0.708, 3.971, 7.223], [6.149, 0.017, 9.75], [2.264, 6.36, 11.33], [0.189, 0.71, 8.878], [9.818, 6.382, 7.887], [8.651, 9.592, 12.84], [0.458, 9.828, 8.044], [9.933, 0.17, 5.752], [6.247, 1.376, 10.65], [9.016, 1.282, 6.468], [3.177, 1.584, 10.429], [6.062, 6.858, 6.245], [10.498, 0.629, 10.494], [9.345, 1.273, 8.089], [4.539, 5.926, 8.311], [3.173, 7.023, 10.133], [2.402, 7.455, 7.781], [7.421, 9.614, 10.254], [9.585, 5.311, 5.578], [10.545, 1.845, 11.609], [0.616, 6.478, 11.315], [4.741, 8.423, 7.832], [7.138, 8.802, 14.846], [7.8, 8.859, 11.652], [5.104, 2.772, 8.934], [8.659, 9.314, 14.472], [5.697, 9.625, 5.755], [1.774, 3.389, 8.288], [2.599, 4.882, 11.99], [5.662, 4.224, 6.82], [9.293, 2.794, 11.249], [3.788, 7.325, 8.587], [4.685, 9.899, 10.149], [5.12, 3.839, 24.798], [8.62, 9.092, 24.816], [6.869, 1.175, 23.702], [8.62, 0.06, 23.424], [4.126, 5.384, 14.997], [6.736, 4.214, 15.29], [6.871, 7.798, 25.186], [5.121, 2.586, 23.214], [8.623, 7.841, 23.231], [10.124, -0.19, 17.69], [2.903, 3.084, 19.326], [6.867, 4.987, 25.231], [6.866, -0.259, 25.238], [7.192, -0.229, 17.883], [6.585, 1.087, 21.675], [3.627, 5.229, 19.53], [5.153, 7.707, 21.101], [6.334, 8.265, 18.155], [6.929, 6.913, 21.563], [5.12, 0.059, 23.416], [0.441, 9.678, 16.003], [1.583, 2.87, 21.095], [5.119, 9.094, 24.813], [1.619, 0.06, 23.417], [1.619, 3.841, 24.804], [10.418, -0.096, 19.822], [5.122, 7.839, 23.23], [7.2, 0.366, 19.97], [8.618, 3.839, 24.802], [0.811, 2.318, 17.727], [3.37, -0.256, 25.234], [2.015, 3.374, 15.482], [5.974, 9.2, 20.005], [3.501, 6.6, 21.53], [3.371, 6.429, 23.711], [10.366, 2.547, 25.177], [10.92, 1.137, 21.293], [4.27, 9.299, 17.975], [5.131, 2.488, 21.127], [1.53, 7.057, 21.031], [10.373, 7.8, 25.187], [8.705, 7.477, 20.763], [1.468, 6.201, 15.497], [3.489, 9.109, 20.743], [8.62, 5.315, 23.418], [10.369, 1.178, 23.706], [4.87, 4.353, 20.715], [10.371, 6.43, 23.712], [3.371, 4.988, 25.231], [5.054, 6.854, 19.25], [1.229, 0.961, 15.407], [10.259, 6.408, 21.599], [3.293, 1.717, 21.545], [3.371, 2.548, 25.169], [1.615, 2.587, 23.22], [10.371, -0.257, 25.238], [3.37, 1.176, 23.7], [8.619, 2.588, 23.216], [2.055, 0.228, 19.138], [10.369, 4.988, 25.232], [1.621, 5.312, 23.418], [1.915, 4.904, 20.7], [1.62, 7.838, 23.23], [8.547, 1.186, 17.197], [1.62, 9.094, 24.812], [6.87, 6.43, 23.71], [6.868, 2.546, 25.171], [2.228, 4.974, 14.254], [8.63, 9.613, 20.636], [10.855, 8.49, 20.249], [5.121, 5.312, 23.413], [3.37, 7.8, 25.184], [9.844, 8.352, 14.95], [8.99, 0.126, 15.374], [0.418, 2.417, 14.662], [2.388, 9.492, 11.332], [0.516, 4.012, 13.715], [6.782, 1.836, 16.201], [10.233, 3.38, 20.276], [3.454, 1.69, 17.034], [10.325, 6.283, 17.813], [4.937, 4.438, 17.608], [1.738, 9.364, 14.178], [1.43, 6.604, 17.376], [2.444, 4.948, 17.598], [7.96, 7.668, 18.893], [3.018, 9.044, 13.098], [8.392, 5.344, 19.926], [8.553, 3.346, 17.798], [4.7, 2.637, 14.383], [5.527, 5.198, 16.136], [7.033, 2.855, 20.076], [3.731, -0.278, 19.361], [3.936, 0.175, 12.618], [9.489, 2.616, 15.606], [2.395, 2.919, 17.54], [7.49, 2.928, 13.173], [2.264, 6.924, 19.064], [8.888, 1.299, 19.247], [6.093, 6.83, 16.579], [6.369, 2.254, 14.542], [8.593, 3.643, 19.556], [4.986, 1.071, 19.535], [1.608, 8.382, 16.949]]}, "run_times": ["melt and quench of 2 cells with the learned potential PET-MAD, 64 runs (176 atoms): 2,081 to 5,469 s each on 4 vCPUs (AMD EPYC, Intel Xeon).", "r²SCAN relaxation, 127 runs (176 atoms): 154 to 815 s each on 16 vCPUs (AMD EPYC, Intel Xeon).", "HSE06 single point, 4 runs (176 atoms): 682 to 804 s each on 16 vCPUs (AMD EPYC, Intel Xeon)."]}